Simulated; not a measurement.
{"formula": "C12H14CdCl4N2", "space_group": "P2_1/c", "property": "effective masses", "method": {"name": "r²SCAN+rVV10 without spin–orbit coupling or phonons, as the bare bands' conductivity masses, averaged over each edge's carriers at 300 K", "program": "The DFT code and BoltzTraP2 26.3.1"}, "notes": ["The layers lie in the bc plane.", "A carrier's mass is the harmonic mean over directions.", "The distance to the next band is the least at one k-point, among the states within 0.1 eV of the edge.", "A density-of-states mass gives the effective density of states at 300 K, and can lie under the conductivity mass where a band isn't parabolic.", "Spin–orbit coupling splits a degenerate valence top, and can make the holes' density-of-states mass lighter.", "Values are capped at 50 mₑ. A heavier mass is only rough, and the interpolation's noise can make it far too light.", "Coordinates of k are in the reciprocal axes of the conventional cell.", "The remaining notes are on the crystal's structure and ground state.", "The gap in r²SCAN+rVV10 is typically 20 to 30% too narrow, by our tests."], "caution": "Some of these results are doubtful; see the notes after them.", "values": {"electron_mass_mₑ": 8.6, "electron_masses_by_direction_mₑ": {"along c": 5.2, "along b": 6.3, "normal to the bc plane": "over 50"}, "electron_mass_within_layers_mₑ": 5.7, "electron_density_of_states_mass_mₑ": 8.4, "effective_density_of_conduction_states_at_300_K_per_cm3": 6.1e+20, "conduction_bottom_at": "zone-boundary point k = (0.5, 0.5, −0.5)", "distance_to_the_next_conduction_band_eV": 0.0, "hole_mass_mₑ": 20, "hole_masses_by_direction_mₑ": {"at 10° from c": 12, "at 10° from the normal to the bc plane": 27, "along b": 45}, "hole_mass_within_layers_mₑ": 18, "hole_density_of_states_mass_mₑ": 14, "effective_density_of_valence_states_at_300_K_per_cm3": 1.3e+21, "valence_top_at": "zone-boundary point k = (0.5, 0.5, −0.5)", "distance_to_the_next_valence_band_eV": 0.0}, "structure": {"cell": {"a": 14.741, "b": 7.178, "c": 7.238, "beta": 98.87}, "sites": [["N", "4e", 0.1739, 0.0249, 0.6067], ["H", "4e", 0.1302, 0.5639, 0.0223], ["H", "4e", 0.1533, 0.1611, 0.5726], ["H", "4e", 0.1651, 0.4915, 0.246], ["H", "4e", 0.2426, 0.6938, 0.8627], ["H", "4e", 0.315, 0.2047, 0.8007], ["H", "4e", 0.4012, 0.7035, 0.8057], ["H", "4e", 0.4743, 0.1978, 0.7472], ["Cd", "2a", 0, 0, 0], ["C", "4e", 0.2698, 0.0061, 0.5837], ["C", "4e", 0.2942, 0.61, 0.947], ["C", "4e", 0.3349, 0.1149, 0.6933], ["C", "4e", 0.3847, 0.6133, 0.9157], ["C", "4e", 0.4251, 0.1103, 0.661], ["C", "4e", 0.452, 0.501, 0.0193], ["Cl", "4e", 0.0245, 0.6923, 0.8159], ["Cl", "4e", 0.1749, 0.0457, 0.039]], "relaxed_in": "r²SCAN+rVV10", "starting_structure": "a measured one from the Crystallography Open Database"}, "ground_state": {"method": "r²SCAN+rVV10", "program": "dft", "energy_above_hull_meV_per_atom": 135, "magnetic_order": "none"}, "notes_on_the_results": {"notes": ["Electrons, whose edge lies at the zone-boundary point k = (0.5, 0.5, −0.5): 5.24 mₑ along c, 6.32 along b and 1200 normal to the bc plane, with a harmonic mean of 8.57. Within the layers the mass runs from 5.24 mₑ along c to 6.32 along b, with a harmonic mean of 5.73. Their density-of-states mass, with all bands and valleys, is 8.40 mₑ. Two bands meet at the edge, to within 5 meV.", "Two bands meet at the valence top, to within 5 meV."], "on_the_method": {"known_error": "We have no test on bands as narrow as its electrons' and holes', whose masses depend strongly on the functional, and whose real carriers often hop as small polarons."}}, "run_times": {"this_property": ["r²SCAN+rVV10 single point with band energies, 6 runs (66 atoms, 18 k-points): from 9 s (bands at 1 k-point) to 92 s (bands at 320 k-points) on 16 vCPUs (AMD EPYC), summing to 4.5 min.", "BoltzTraP2, band interpolation and Boltzmann transport (66 atoms, 7 bands, 181 irreducible k-points): 3 s on 4 vCPUs (AMD EPYC).", "Together these used 73 vCPU-minutes."]}}